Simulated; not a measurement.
{"formula": "Ca2FeAl2Si4BO16", "space_group": "P-1", "property": "orbital make-up of the electronic states", "method": {"name": "r²SCAN+U (U = 2.5 eV on Fe), with Löwdin's projections of the states", "program": "our DFT code", "known_error": "In our tests on eleven compounds of Cr to Ni, VASP's U, which acts on other orbitals than our DFT code's, gave the d states 1 to 9 points more of the valence edge, in one made the lowest empty state another band's, and moved the d states' centre up by up to 0.4 eV and the anion's p down by up to 0.6 in the five where those were compared, while another choice of orbitals often changes a share by 10 to 60% of itself."}, "notes": ["Our DFT code projects the states on free atoms' orbitals, made orthogonal by Löwdin's method, and our own script averages over energy, so counts and shares are approximate.", "A shell's centre is the mean energy of the middle 80% of its filled states, over all its element's atoms, and its marks are the means around their 10% and 90% points. Its count includes its share of the bonds, so a formally empty shell has one too.", "What a shell has below the lowest energy that is counted, as in the 2s bands of N, O and F, is left out, so its count can be short.", "Energies are from the valence-band top, and states are counted down to −12 eV. A shell may have gaps between its marks, so its centre is a mean and needn't be a level. Weight in a distant band can pull a mark far out, and the centre too.", "The U lowers the filled states of the shell that it acts on and raises the empty ones, so these figures depend on its size.", "The shares of the highest filled and the lowest empty state are means over any states that are degenerate with them. Those within 0.3 eV can differ, since a flatter band nearby can outweigh that state.", "The rest of the states lies in shells that aren't named, such as most elements' outer s, or in no orbital, as between the atoms. Most metals' empty p shells aren't projected on, so their neighbours' counts and shares take in part of that weight.", "The empty d shell of Ca is projected on for the shares, and not for the counts.", "The d shell of Ca is wide enough to take in part of the neighbours' states, so its weight in the filled states can be too high.", "The remaining notes are on the crystal's structure and ground state.", "In our tests on oxides, the gap in r²SCAN with a U missed measured ones by 0.5 eV on average, and was about as often too wide as too narrow.", "r²SCAN+U can choose the wrong magnetic order, or give one to a crystal that really has none."], "caution": "The crystal's structure or ground state is in some doubt; see the notes after the results.", "values": {"filled_shells": {"Fe 3d": {"electrons_per_atom": 5.6, "centre_eV": -7.11, "lower_mark_eV": -8.4, "upper_mark_eV": -3.3}, "Al 3p": {"electrons_per_atom": 0.7, "centre_eV": -4.74, "lower_mark_eV": -7.2, "upper_mark_eV": -2.0}, "Si 3p": {"electrons_per_atom": 0.9, "centre_eV": -5.65, "lower_mark_eV": -8.2, "upper_mark_eV": -3.1}, "B 2p": {"electrons_per_atom": 1.0, "centre_eV": -6.83, "lower_mark_eV": -8.8, "upper_mark_eV": -4.4}, "O 2p": {"electrons_per_atom": 5.2, "centre_eV": -3.79, "lower_mark_eV": -7.4, "upper_mark_eV": -1.4}}, "shares_within_0.3_eV_of_the_valence_band_top_percent": {"O 2p": 93, "Ca 3d": 2, "Al 3p": 1, "the rest": 3}, "shares_within_0.3_eV_of_the_conduction_band_bottom_percent": {"Fe 3d": 90, "O 2p": 8, "the rest": 1}, "shares_of_the_highest_filled_state_percent": {"O 2p": 93, "Ca 3d": 2, "Al 3p": 1, "the rest": 3}, "shares_of_the_lowest_empty_state_percent": {"Fe 3d": 91, "O 2p": 7, "Si 3p": 1, "the rest": 2}, "other_spins_edge_below_the_valence_band_top_eV": 0.0, "other_spins_edge_above_the_conduction_band_bottom_eV": 3.11, "top_and_bottom_have_opposite_spins": false}, "structure": {"cell": {"a": 7.193, "b": 8.987, "c": 9.006, "alpha": 87.97, "beta": 77.21, "gamma": 81.17}, "sites": [["Ca", "2i", 0.1718, 0.4007, 0.0927], ["Ca", "2i", 0.2358, 0.8816, 0.6738], ["Fe", "2i", 0.232, 0.6229, 0.3825], ["Al", "2i", 0.0555, 0.2391, 0.8136], ["Al", "2i", 0.3418, 0.0861, 0.9424], ["Si", "2i", 0.2115, 0.2714, 0.4474], ["Si", "2i", 0.2181, 0.9806, 0.2736], ["Si", "2i", 0.2967, 0.5115, 0.7329], ["Si", "2i", 0.3507, 0.7363, 0.9828], ["B", "2i", 0.4659, 0.2111, 0.6299], ["O", "2i", 0.0215, 0.933, 0.2513], ["O", "2i", 0.0486, 0.3113, 0.6026], ["O", "2i", 0.1015, 0.1908, 0.9983], ["O", "2i", 0.1213, 0.4381, 0.8358], ["O", "2i", 0.1375, 0.1421, 0.3625], ["O", "2i", 0.2092, 0.6737, 0.1366], ["O", "2i", 0.2302, 0.4178, 0.3394], ["O", "2i", 0.2294, 0.6221, 0.6013], ["O", "2i", 0.2805, 0.8939, 0.9076], ["O", "2i", 0.3205, 0.8551, 0.3856], ["O", "2i", 0.3299, 0.1442, 0.7383], ["O", "2i", 0.3734, 0.6103, 0.8477], ["O", "2i", 0.386, 0.0044, 0.13], ["O", "2i", 0.4246, 0.2016, 0.4778], ["O", "2i", 0.4434, 0.2633, 0.9785], ["O", "2i", 0.4745, 0.376, 0.6619]], "relaxed_in": "r²SCAN+U (U = 2.5 eV on Fe)", "starting_structure": "a calculated one from the Alexandria database"}, "ground_state": {"method": "r²SCAN+U", "program": "our DFT code", "energy_above_hull_meV_per_atom": 55, "magnetic_order": "ferromagnetic", "kind_of_order_is_decided_in_this_method": false}, "notes_on_the_results": {"notes": ["The remaining notes are on the crystal's structure and ground state.", "The magnetic order is undecided, since the lowest states are too close to rank with confidence."]}, "run_times": {"this_property": ["Our DFT code, r²SCAN+U single point with density of states, 2 runs (52 atoms, 36 k-points, 392-point k-mesh for the density of states, spin-polarised): 4.8 to 7.0 min each on 16 vCPUs (AMD EPYC).", "Of these, the runs added for the analysis of the shells (methods run: r²SCAN+U) used 1.9 vCPU-hours.", "Of these, the runs added for the analysis of the band edges (methods run: r²SCAN+U) used 76 vCPU-minutes.", "A calculation may also rest on runs that weren't added for it."]}}